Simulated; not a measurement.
{"formula": "TiFeCoGa", "space_group": "F-43m", "property": "electronic permittivity and Born charges", "method": {"name": "HSE06 perturbation theory, with the ions held, on the structure from r²SCAN", "program": "dft", "known_error": "In our tests of HSE06 on 19 crystals without moments, the electronic permittivity was typically 2% from the measured one, and at worst 35% too low."}, "notes": ["The indices and the reflectance, at normal incidence, hold well below the gap and above the vibrations, and the polarisability is by Clausius and Mossotti's relation.", "The structure's stability wasn't tested in HSE06.", "The remaining notes are on the crystal's structure and ground state.", "r²SCAN puts the magnetic metals Cr, Fe and Co too low in energy beside many of their compounds, so one that has been made can seem unstable, most of all where that element is among its competing phases.", "In an intermetallic compound, boride, carbide or silicide of a transition metal, the gap in r²SCAN can be too wide as well as too narrow."], "caution": "Some of these results are doubtful; see the notes after them.", "values": {"electronic_permittivity": 24.1, "refractive_index": 4.91, "principal_refractive_indices": [4.905, 4.905, 4.905], "birefringence": 0.0, "reflectance_below_the_gap": 0.437, "electronic_polarisability_Å3_per_formula_unit": 10.1, "electronic_permittivity_tensor": [[24.1, 0, 0], [0, 24.1, 0], [0, 0, 24.1]], "born_charges_e": [{"site": "Ti", "mean": 5.28}, {"site": "Fe", "mean": -3.69}, {"site": "Co", "mean": -4.29}, {"site": "Ga", "mean": 2.7}]}, "structure": {"cell": {"a": 5.758}, "sites": [["Ti", "4a", 0, 0, 0], ["Fe", "4c", 0.25, 0.25, 0.25], ["Co", "4d", 0.75, 0.75, 0.75], ["Ga", "4b", 0.5, 0.5, 0.5]], "relaxed_in": "r²SCAN", "starting_structure": "a calculated one from the Materials Project"}, "ground_state": {"method": "r²SCAN", "program": "dft", "energy_above_hull_meV_per_atom": 43, "magnetic_order": "none"}, "notes_on_the_results": {"notes": ["Where the gap without exact exchange is narrow or closed, as it is here, HSE06's electronic permittivity can be far off."]}, "run_times": {"this_property": ["HSE06 single point (4 atoms, 6×6×6 k-mesh): 8 s on 16 vCPUs (AMD EPYC).", "HSE06 DFPT permittivity and Born charges with their ground state (4 atoms, 6×6×6 k-mesh, further k-points of its own for the field's response): 31 s on 16 vCPUs (AMD EPYC).", "Together these used 10 vCPU-minutes."]}}